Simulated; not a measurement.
{"material": "amorphous Al₀.₆Si₀.₄O₁.₇ on GaN", "family": "amorphous insulators on GaN and silicon carbide", "design": {"channel": "GaN", "host": "Al", "guest": "Si", "share": 0.4, "nitrogen": 0}, "what": "one periodic stack of amorphous Al₀.₆Si₀.₄O₁.₇ and GaN(0001), with two interfaces", "formula": "Al28Ga120H18N120O89Si19", "method": "Quenched from the melt with the learned potential PET-MAD, and partly relaxed in r²SCAN with the channel's inner planes held. The barriers use this stack's line-up, HSE06 edges for the channel, and dielectric-dependent PBE0 edges for the vibrating glass. The channel is two mirrored halves, whose backs are capped with hydrogen and face each other across a gap.", "check_against_measurements": {"summary": "Barriers for holes were compared with 18 photoemission values from three groups, mostly of simple oxides on GaN. A change of insulator within one group's values was 0.63 eV off, against 1.03 eV for predicting no change, but among the metal oxides alone it was hardly better than predicting no change. Barriers for electrons failed the same check (1.6 eV off, no better than no change), and oxynitrides, the interface's own dipole and the other properties are unchecked.", "properties": {"barrier for holes": {"bar": "missed, with an error in a change of 0.63 eV, where 0.5 was allowed and predicting no change gives 1.03", "least_change_taken_as_resolved": "0.65 eV"}}, "failed": {"barrier for electrons": "an error in a change of 1.63 eV, against a bar of 0.50 and 1.60 for predicting no change"}}, "known_limit": "Against 12 measured cases on GaN and SiC, ten of this method's conduction edges were within about 0.8 eV, as often high as low. MgO's was about 3 eV too low, and that of an oxide of Al and Ti 1.5 eV too high. So a change in the barrier for electrons between insulators was no better than predicting none.", "caveats": ["By our own rule, a cell is partly crystallised if its cations' strongest Bragg peak is over half a perfect crystal's. Glassy ones have 0.15 to 0.4 of it, and some lie between.", "The hybrid's gaps of these glasses can miss those of real films by about 2 eV either way. Silica's is 9.9 eV against a measured 8.9 (Afanas'ev and Stesmans, 2000), and MgO's barriers on GaN are 2.3 eV for holes and 0.1 for electrons, against a measured 1.2 and 2.8 (Supardan and colleagues, 2019)."], "against_photoemission": "This very pair wasn't compared. In the check's Al₂O₃ on GaN, the insulator's conduction edge over the channel's valence edge is 0.13 eV above the median of 3 series of measurements (whose values span 0.8 eV), and the barrier for holes is within 0.1 eV of the median of 2 series of measurements (whose values span 0.8 eV). In the check's Al₀.₆₄Ti₀.₃₆O₁.₆₈ on GaN, the insulator's conduction edge over the channel's valence edge is 1.55 eV above one group's measured value, and the barrier for holes is 0.66 eV above one group's measured value. This design may miss by another amount.", "quench_ps": 13.8, "partly_crystallised": false, "strongest_bragg_peak_of_the_cations": 0.167, "barriers_ev": {"electrons": 2.656, "holes": 2.329}, "r2scan_gap_at_one_k_point_ev": 2.098, "largest_force_left_ev_angstrom": 0.093, "structure_from_learned_potential": {"lattice_angstrom": [[9.567, 5.524, 0.0], [-9.567, 5.524, 0.0], [0.0, 0.0, 47.673]], "sites_fractional": [["Ga", 0.9877, 0.4906, 0.5899], ["Ga", 0.1672, 0.8305, 0.5865], ["Ga", 0.997, 0.9908, 0.5873], ["Ga", 0.1724, 0.3338, 0.5886], ["Ga", 0.3295, 0.6682, 0.5877], ["Ga", 0.3462, 0.1675, 0.5919], ["Ga", 0.5049, 0.5085, 0.5873], ["Ga", 0.6664, 0.8397, 0.5872], ["Ga", 0.5019, 0.0228, 0.5925], ["Ga", 0.6473, 0.3218, 0.5886], ["Ga", 0.8384, 0.6786, 0.5847], ["Ga", 0.8285, 0.1621, 0.5883], ["N", 0.1577, 0.6581, 0.5754], ["N", 0.3302, 0.997, 0.575], ["N", 0.1696, 0.1638, 0.5773], ["N", 0.3347, 0.5047, 0.5753], ["N", 0.4981, 0.8395, 0.5768], ["N", 0.494, 0.3423, 0.5736], ["N", 0.6712, 0.6774, 0.5744], ["N", 0.8352, 0.9996, 0.5743], ["N", 0.6714, 0.1708, 0.5737], ["N", 0.8218, 0.4992, 0.5766], ["N", 0.0064, 0.8308, 0.5716], ["N", 0.0013, 0.3284, 0.5763], ["Ga", 0.165, 0.6654, 0.5341], ["Ga", 0.3341, 0.0007, 0.5345], ["Ga", 0.1684, 0.1664, 0.5352], ["Ga", 0.3335, 0.5005, 0.534], ["Ga", 0.4997, 0.8354, 0.535], ["Ga", 0.4988, 0.3336, 0.5338], ["Ga", 0.6669, 0.6681, 0.5332], ["Ga", 0.8337, 0.0002, 0.5337], ["Ga", 0.6666, 0.1664, 0.5338], ["Ga", 0.8313, 0.4987, 0.5346], ["Ga", 0.0015, 0.8335, 0.532], ["Ga", 0.0, 0.3321, 0.5347], ["N", 0.0, 0.5, 0.5206], ["N", 0.1667, 0.8333, 0.5206], ["N", 0.0, 0.0, 0.5206], ["N", 0.1667, 0.3333, 0.5206], ["N", 0.3333, 0.6667, 0.5206], ["N", 0.3333, 0.1667, 0.5206], ["N", 0.5, 0.5, 0.5206], ["N", 0.6667, 0.8333, 0.5206], ["N", 0.5, 0.0, 0.5206], ["N", 0.6667, 0.3333, 0.5206], ["N", 0.8333, 0.6667, 0.5206], ["N", 0.8333, 0.1667, 0.5206], ["Ga", 0.0, 0.5, 0.4796], ["Ga", 0.1667, 0.8333, 0.4796], ["Ga", 0.0, 0.0, 0.4796], ["Ga", 0.1667, 0.3333, 0.4796], ["Ga", 0.3333, 0.6667, 0.4796], ["Ga", 0.3333, 0.1667, 0.4796], ["Ga", 0.5, 0.5, 0.4796], ["Ga", 0.6667, 0.8333, 0.4796], ["Ga", 0.5, 0.0, 0.4796], ["Ga", 0.6667, 0.3333, 0.4796], ["Ga", 0.8333, 0.6667, 0.4796], ["Ga", 0.8333, 0.1667, 0.4796], ["N", 0.1667, 0.6667, 0.4662], ["N", 0.3333, 1.0, 0.4662], ["N", 0.1667, 0.1667, 0.4662], ["N", 0.3333, 0.5, 0.4662], ["N", 0.5, 0.8333, 0.4662], ["N", 0.5, 0.3333, 0.4662], ["N", 0.6667, 0.6667, 0.4662], ["N", 0.8333, 1.0, 0.4662], ["N", 0.6667, 0.1667, 0.4662], ["N", 0.8333, 0.5, 0.4662], ["N", 0.0, 0.8333, 0.4662], ["N", 1.0, 0.3333, 0.4662], ["Ga", 0.1667, 0.6667, 0.4251], ["Ga", 0.3333, 1.0, 0.4251], ["Ga", 0.1667, 0.1667, 0.4251], ["Ga", 0.3333, 0.5, 0.4251], ["Ga", 0.5, 0.8333, 0.4251], ["Ga", 0.5, 0.3333, 0.4251], ["Ga", 0.6667, 0.6667, 0.4251], ["Ga", 0.8333, 1.0, 0.4251], ["Ga", 0.6667, 0.1667, 0.4251], ["Ga", 0.8333, 0.5, 0.4251], ["Ga", 0.0, 0.8333, 0.4251], ["Ga", 1.0, 0.3333, 0.4251], ["N", 0.0, 0.5, 0.4117], ["N", 0.1667, 0.8333, 0.4117], ["N", 0.0, 0.0, 0.4117], ["N", 0.1667, 0.3333, 0.4117], ["N", 0.3333, 0.6667, 0.4117], ["N", 0.3333, 0.1667, 0.4117], ["N", 0.5, 0.5, 0.4117], ["N", 0.6667, 0.8333, 0.4117], ["N", 0.5, 0.0, 0.4117], ["N", 0.6667, 0.3333, 0.4117], ["N", 0.8333, 0.6667, 0.4117], ["N", 0.8333, 0.1667, 0.4117], ["Ga", 0.0, 0.5, 0.3706], ["Ga", 0.1667, 0.8333, 0.3706], ["Ga", 0.0, 0.0, 0.3706], ["Ga", 0.1667, 0.3333, 0.3706], ["Ga", 0.3333, 0.6667, 0.3706], ["Ga", 0.3333, 0.1667, 0.3706], ["Ga", 0.5, 0.5, 0.3706], ["Ga", 0.6667, 0.8333, 0.3706], ["Ga", 0.5, 0.0, 0.3706], ["Ga", 0.6667, 0.3333, 0.3706], ["Ga", 0.8333, 0.6667, 0.3706], ["Ga", 0.8333, 0.1667, 0.3706], ["N", 0.1667, 0.6667, 0.3572], ["N", 0.3333, 1.0, 0.3572], ["N", 0.1667, 0.1667, 0.3572], ["N", 0.3333, 0.5, 0.3572], ["N", 0.5, 0.8333, 0.3572], ["N", 0.5, 0.3333, 0.3572], ["N", 0.6667, 0.6667, 0.3572], ["N", 0.8333, 1.0, 0.3572], ["N", 0.6667, 0.1667, 0.3572], ["N", 0.8333, 0.5, 0.3572], ["N", 0.0, 0.8333, 0.3572], ["N", 1.0, 0.3333, 0.3572], ["H", 0.3333, 1.0, 0.3358], ["H", 0.1667, 0.1667, 0.3358], ["H", 0.3333, 0.5, 0.3358], ["H", 0.5, 0.8333, 0.3358], ["H", 0.6667, 0.6667, 0.3358], ["H", 0.6667, 0.1667, 0.3358], ["H", 0.8333, 0.5, 0.3358], ["H", 0.0, 0.8333, 0.3358], ["H", 1.0, 0.3333, 0.3358], ["Ga", 0.0002, 0.5042, 0.0023], ["Ga", 0.1771, 0.8381, 0.9998], ["Ga", 0.0031, 0.0062, 0.0014], ["Ga", 0.1651, 0.3366, 0.0026], ["Ga", 0.3302, 0.6657, 0.9991], ["Ga", 0.333, 0.1695, 0.9999], ["Ga", 0.4957, 0.4994, 0.9989], ["Ga", 0.6654, 0.8373, 0.9992], ["Ga", 0.5025, 0.0032, 0.0007], ["Ga", 0.6728, 0.3364, 0.9982], ["Ga", 0.8389, 0.6796, 0.9954], ["Ga", 0.8366, 0.1714, 0.0042], ["N", 0.1679, 0.6689, 0.0142], ["N", 0.3389, 0.0064, 0.0142], ["N", 0.1678, 0.171, 0.0145], ["N", 0.3333, 0.5015, 0.0148], ["N", 0.4982, 0.8335, 0.0128], ["N", 0.5052, 0.3357, 0.0116], ["N", 0.6673, 0.6693, 0.0109], ["N", 0.8336, 0.9997, 0.0146], ["N", 0.6688, 0.1729, 0.0145], ["N", 0.8297, 0.5085, 0.0123], ["N", 0.0065, 0.8381, 0.012], ["N", 0.0016, 0.3388, 0.0157], ["Ga", 0.1677, 0.6673, 0.0546], ["Ga", 0.3341, 0.0008, 0.0545], ["Ga", 0.1672, 0.1672, 0.055], ["Ga", 0.3339, 0.5007, 0.0548], ["Ga", 0.4995, 0.8329, 0.054], ["Ga", 0.5011, 0.3337, 0.0534], ["Ga", 0.6672, 0.6668, 0.053], ["Ga", 0.8331, 0.999, 0.055], ["Ga", 0.6662, 0.168, 0.0549], ["Ga", 0.8316, 0.5013, 0.0537], ["Ga", 0.0008, 0.8329, 0.0536], ["Ga", 0.0008, 0.3345, 0.0557], ["N", 0.0, 0.5, 0.0679], ["N", 0.1667, 0.8333, 0.0679], ["N", 0.0, 0.0, 0.0679], ["N", 0.1667, 0.3333, 0.0679], ["N", 0.3333, 0.6667, 0.0679], ["N", 0.3333, 0.1667, 0.0679], ["N", 0.5, 0.5, 0.0679], ["N", 0.6667, 0.8333, 0.0679], ["N", 0.5, 0.0, 0.0679], ["N", 0.6667, 0.3333, 0.0679], ["N", 0.8333, 0.6667, 0.0679], ["N", 0.8333, 0.1667, 0.0679], ["Ga", 0.0, 0.5, 0.109], ["Ga", 0.1667, 0.8333, 0.109], ["Ga", 0.0, 0.0, 0.109], ["Ga", 0.1667, 0.3333, 0.109], ["Ga", 0.3333, 0.6667, 0.109], ["Ga", 0.3333, 0.1667, 0.109], ["Ga", 0.5, 0.5, 0.109], ["Ga", 0.6667, 0.8333, 0.109], ["Ga", 0.5, 0.0, 0.109], ["Ga", 0.6667, 0.3333, 0.109], ["Ga", 0.8333, 0.6667, 0.109], ["Ga", 0.8333, 0.1667, 0.109], ["N", 0.1667, 0.6667, 0.1224], ["N", 0.3333, 1.0, 0.1224], ["N", 0.1667, 0.1667, 0.1224], ["N", 0.3333, 0.5, 0.1224], ["N", 0.5, 0.8333, 0.1224], ["N", 0.5, 0.3333, 0.1224], ["N", 0.6667, 0.6667, 0.1224], ["N", 0.8333, 1.0, 0.1224], ["N", 0.6667, 0.1667, 0.1224], ["N", 0.8333, 0.5, 0.1224], ["N", 0.0, 0.8333, 0.1224], ["N", 1.0, 0.3333, 0.1224], ["Ga", 0.1667, 0.6667, 0.1634], ["Ga", 0.3333, 1.0, 0.1634], ["Ga", 0.1667, 0.1667, 0.1634], ["Ga", 0.3333, 0.5, 0.1634], ["Ga", 0.5, 0.8333, 0.1634], ["Ga", 0.5, 0.3333, 0.1634], ["Ga", 0.6667, 0.6667, 0.1634], ["Ga", 0.8333, 1.0, 0.1634], ["Ga", 0.6667, 0.1667, 0.1634], ["Ga", 0.8333, 0.5, 0.1634], ["Ga", 0.0, 0.8333, 0.1634], ["Ga", 1.0, 0.3333, 0.1634], ["N", 0.0, 0.5, 0.1769], ["N", 0.1667, 0.8333, 0.1769], ["N", 0.0, 0.0, 0.1769], ["N", 0.1667, 0.3333, 0.1769], ["N", 0.3333, 0.6667, 0.1769], ["N", 0.3333, 0.1667, 0.1769], ["N", 0.5, 0.5, 0.1769], ["N", 0.6667, 0.8333, 0.1769], ["N", 0.5, 0.0, 0.1769], ["N", 0.6667, 0.3333, 0.1769], ["N", 0.8333, 0.6667, 0.1769], ["N", 0.8333, 0.1667, 0.1769], ["Ga", 0.0, 0.5, 0.2179], ["Ga", 0.1667, 0.8333, 0.2179], ["Ga", 0.0, 0.0, 0.2179], ["Ga", 0.1667, 0.3333, 0.2179], ["Ga", 0.3333, 0.6667, 0.2179], ["Ga", 0.3333, 0.1667, 0.2179], ["Ga", 0.5, 0.5, 0.2179], ["Ga", 0.6667, 0.8333, 0.2179], ["Ga", 0.5, 0.0, 0.2179], ["Ga", 0.6667, 0.3333, 0.2179], ["Ga", 0.8333, 0.6667, 0.2179], ["Ga", 0.8333, 0.1667, 0.2179], ["N", 0.1667, 0.6667, 0.2313], ["N", 0.3333, 1.0, 0.2313], ["N", 0.1667, 0.1667, 0.2313], ["N", 0.3333, 0.5, 0.2313], ["N", 0.5, 0.8333, 0.2313], ["N", 0.5, 0.3333, 0.2313], ["N", 0.6667, 0.6667, 0.2313], ["N", 0.8333, 1.0, 0.2313], ["N", 0.6667, 0.1667, 0.2313], ["N", 0.8333, 0.5, 0.2313], ["N", 0.0, 0.8333, 0.2313], ["N", 1.0, 0.3333, 0.2313], ["H", 0.3333, 1.0, 0.2527], ["H", 0.1667, 0.1667, 0.2527], ["H", 0.3333, 0.5, 0.2527], ["H", 0.5, 0.8333, 0.2527], ["H", 0.6667, 0.6667, 0.2527], ["H", 0.6667, 0.1667, 0.2527], ["H", 0.8333, 0.5, 0.2527], ["H", 0.0, 0.8333, 0.2527], ["H", 1.0, 0.3333, 0.2527], ["O", 0.0613, 0.5441, 0.8773], ["Al", 0.1207, 0.7275, 0.7611], ["O", 0.2091, 0.1029, 0.6345], ["Al", 0.5064, 0.1155, 0.8358], ["O", 0.2975, 0.4637, 0.9171], ["O", 0.3572, 0.4486, 0.7283], ["O", 0.6481, 0.1402, 0.7188], ["Al", 0.2724, 0.8658, 0.8207], ["Al", 0.9646, 0.1647, 0.7395], ["Al", 0.9272, 0.7226, 0.9228], ["O", 0.5471, 0.7617, 0.8292], ["Si", 0.6678, 0.1184, 0.8821], ["O", 0.7633, 0.7443, 0.8522], ["Al", 0.5395, 0.0129, 0.7432], ["O", 0.8393, 0.6945, 0.7133], ["Si", 0.9843, 0.0382, 0.8313], ["Al", 0.4254, 0.6034, 0.8084], ["Si", 0.249, 0.8847, 0.9325], ["Si", 0.7968, 0.3948, 0.821], ["O", 0.65, 0.9562, 0.7623], ["O", 0.6852, 0.5417, 0.7542], ["Al", 0.9971, 0.3958, 0.7782], ["O", 0.8416, 0.0303, 0.8189], ["O", 0.4519, 0.6817, 0.7752], ["Al", 0.9899, 0.2105, 0.9423], ["Al", 0.2169, 0.3398, 0.8454], ["Si", 0.2907, 0.7591, 0.7123], ["O", 0.4501, 0.9272, 0.8333], ["O", 0.8162, 0.2437, 0.8723], ["O", 0.2238, 0.7633, 0.9116], ["Si", 0.5933, 0.6542, 0.6483], ["O", 0.7458, 0.0754, 0.622], ["O", 0.8915, 0.2148, 0.7671], ["O", 0.6543, 0.2474, 0.8207], ["Al", 0.0349, 0.9408, 0.7764], ["O", 0.3186, 0.318, 0.8724], ["O", 0.0068, 0.0325, 0.9619], ["O", 0.4414, 0.2882, 0.784], ["O", 0.1534, 0.3436, 0.9626], ["O", 0.5401, 0.1366, 0.8711], ["O", 0.7363, 0.693, 0.664], ["Si", 0.6289, 0.9597, 0.6413], ["Si", 0.6799, 0.6179, 0.7247], ["Al", 0.7107, 0.0411, 0.9461], ["O", 0.866, 0.5411, 0.9207], ["O", 0.643, 0.9665, 0.8701], ["Si", 0.8769, 0.8294, 0.8758], ["Al", 0.2655, 0.5158, 0.65], ["O", 0.6928, 0.3186, 0.9539], ["Al", 0.9394, 0.4483, 0.66], ["O", 0.8359, 0.5069, 0.8456], ["O", 0.3918, 0.7307, 0.8718], ["O", 0.0025, 0.9248, 0.8125], ["O", 0.5571, 0.0336, 0.9636], ["O", 0.1049, 0.4473, 0.6686], ["Al", 0.8551, 0.5843, 0.7671], ["O", 0.6197, 0.8057, 0.6332], ["O", 0.8299, 0.8118, 0.9093], ["O", 0.2298, 0.3613, 0.6283], ["O", 0.8952, 0.5676, 0.6719], ["O", 0.8585, 0.7433, 0.9574], ["Si", 0.2003, 0.2279, 0.6507], ["Si", 0.7416, 0.1295, 0.6953], ["Al", 0.5377, 0.1423, 0.9389], ["O", 0.0913, 0.3146, 0.7202], ["Si", 0.603, 0.7859, 0.7627], ["O", 0.633, 0.7311, 0.7333], ["O", 0.2838, 0.4893, 0.8263], ["O", 0.1793, 0.8414, 0.6267], ["O", 0.4411, 0.5843, 0.6674], ["O", 0.7564, 0.4747, 0.7953], ["O", 0.4437, 0.8581, 0.725], ["O", 0.9774, 0.7631, 0.7674], ["O", 0.3115, 0.1536, 0.9624], ["O", 0.1079, 0.3316, 0.8775], ["Al", 0.2285, 0.6996, 0.8795], ["O", 0.7305, 0.8151, 0.7853], ["O", 0.3753, 0.0376, 0.9235], ["Al", 0.4199, 0.4486, 0.6952], ["O", 0.8502, 0.1817, 0.9663], ["O", 0.0125, 0.8431, 0.6727], ["O", 0.5554, 0.5405, 0.6243], ["O", 0.5695, 0.566, 0.808], ["O", 0.1678, 0.7636, 0.8492], ["Al", 0.0127, 0.2721, 0.6855], ["O", 0.246, 0.8428, 0.9649], ["Si", 0.2234, 0.4613, 0.7357], ["O", 0.87, 0.1105, 0.7077], ["Si", 0.31, 0.4817, 0.9511], ["O", 0.1135, 0.1912, 0.8268], ["O", 0.9344, 0.3921, 0.8114], ["O", 0.2103, 0.0464, 0.7689], ["Si", 0.3646, 0.1199, 0.7816], ["O", 0.2895, 0.7738, 0.6783], ["O", 0.6522, 0.1115, 0.9167], ["Al", 0.0801, 0.9196, 0.6411], ["O", 0.5891, 0.4998, 0.7025], ["O", 0.9718, 0.5041, 0.9654], ["O", 0.4403, 0.4671, 0.9621], ["O", 0.8496, 0.279, 0.6785], ["O", 0.6534, 1.0, 0.6738], ["O", 0.8545, 0.0519, 0.9252], ["Al", 0.6947, 0.7438, 0.8201], ["O", 0.941, 0.3431, 0.9235], ["Al", 0.1637, 0.0762, 0.9419], ["Si", 0.8753, 0.698, 0.6798], ["Si", 0.5117, 0.8462, 0.853], ["O", 0.9505, 0.0263, 0.7602], ["O", 0.5066, 0.1861, 0.6129], ["O", 0.9687, 0.9881, 0.8645], ["Si", 0.8643, 0.4232, 0.941], ["O", 0.1792, 0.7875, 0.728], ["O", 0.3476, 0.0597, 0.8155], ["O", 0.2913, 0.6526, 0.6273], ["O", 0.0462, 0.1703, 0.6627], ["O", 0.1041, 0.8998, 0.9287], ["Al", 0.3028, 0.807, 0.6436], ["O", 0.4648, 0.0752, 0.7661], ["O", 0.3175, 0.6223, 0.9619], ["O", 0.1397, 0.1927, 0.9192], ["O", 0.222, 0.7756, 0.7904], ["O", 0.4743, 0.9338, 0.6311], ["O", 0.9827, 0.5368, 0.7609], ["Al", 0.9887, 0.6347, 0.8596], ["O", 0.2382, 0.5939, 0.7189], ["O", 0.9268, 0.4302, 0.6246], ["O", 0.1658, 0.4403, 0.7671], ["O", 0.9627, 0.7449, 0.8822], ["O", 0.9389, 0.8846, 0.6193], ["Al", 0.973, 0.3664, 0.8863], ["Al", 0.842, 0.8971, 0.9426], ["Al", 0.8159, 0.0322, 0.7829], ["O", 0.3136, 0.3072, 0.6747], ["Si", 0.2276, 0.3246, 0.8977], ["Al", 0.5862, 0.4477, 0.7864], ["O", 0.6916, 0.8783, 0.9609]]}, "structure_after_r2scan": {"lattice_angstrom": [[9.567, 5.524, 0.0], [-9.567, 5.524, 0.0], [0.0, 0.0, 47.673]], "sites_fractional": [["Ga", 0.9881, 0.4875, 0.5902], ["Ga", 0.1669, 0.8275, 0.5867], ["Ga", 0.9966, 0.9873, 0.5876], ["Ga", 0.1726, 0.3304, 0.5887], ["Ga", 0.3295, 0.6647, 0.5879], ["Ga", 0.3472, 0.1646, 0.5922], ["Ga", 0.5057, 0.5053, 0.5874], ["Ga", 0.6661, 0.8367, 0.5875], ["Ga", 0.5018, 0.0204, 0.5929], ["Ga", 0.6476, 0.3189, 0.5893], ["Ga", 0.8383, 0.6755, 0.5851], ["Ga", 0.8277, 0.1587, 0.5885], ["N", 0.1581, 0.6555, 0.5756], ["N", 0.3304, 0.9941, 0.575], ["N", 0.1699, 0.1605, 0.5775], ["N", 0.3352, 0.5015, 0.5755], ["N", 0.4978, 0.8366, 0.5768], ["N", 0.4948, 0.3392, 0.5738], ["N", 0.6714, 0.6748, 0.5746], ["N", 0.8351, 0.9966, 0.5744], ["N", 0.6708, 0.1679, 0.5739], ["N", 0.8222, 0.4963, 0.5771], ["N", 0.0063, 0.8281, 0.5717], ["N", 0.0012, 0.3252, 0.5766], ["Ga", 0.165, 0.6653, 0.5343], ["Ga", 0.3341, 0.0004, 0.5345], ["Ga", 0.1684, 0.1662, 0.5354], ["Ga", 0.3336, 0.5004, 0.5342], ["Ga", 0.4997, 0.8353, 0.5351], ["Ga", 0.4989, 0.3335, 0.5339], ["Ga", 0.6669, 0.6679, 0.5334], ["Ga", 0.8337, 0.0001, 0.5338], ["Ga", 0.6665, 0.1662, 0.534], ["Ga", 0.8311, 0.4985, 0.5349], ["Ga", 0.0015, 0.8333, 0.5322], ["Ga", 1.0, 0.3318, 0.5349], ["N", 0.0, 0.5, 0.5206], ["N", 0.1667, 0.8333, 0.5206], ["N", 0.0, 0.0, 0.5206], ["N", 0.1667, 0.3333, 0.5206], ["N", 0.3333, 0.6667, 0.5206], ["N", 0.3333, 0.1667, 0.5206], ["N", 0.5, 0.5, 0.5206], ["N", 0.6667, 0.8333, 0.5206], ["N", 0.5, 0.0, 0.5206], ["N", 0.6667, 0.3333, 0.5206], ["N", 0.8333, 0.6667, 0.5206], ["N", 0.8333, 0.1667, 0.5206], ["Ga", 0.0, 0.5, 0.4796], ["Ga", 0.1667, 0.8333, 0.4796], ["Ga", 0.0, 0.0, 0.4796], ["Ga", 0.1667, 0.3333, 0.4796], ["Ga", 0.3333, 0.6667, 0.4796], ["Ga", 0.3333, 0.1667, 0.4796], ["Ga", 0.5, 0.5, 0.4796], ["Ga", 0.6667, 0.8333, 0.4796], ["Ga", 0.5, 0.0, 0.4796], ["Ga", 0.6667, 0.3333, 0.4796], ["Ga", 0.8333, 0.6667, 0.4796], ["Ga", 0.8333, 0.1667, 0.4796], ["N", 0.1667, 0.6667, 0.4662], ["N", 0.3333, 1.0, 0.4662], ["N", 0.1667, 0.1667, 0.4662], ["N", 0.3333, 0.5, 0.4662], ["N", 0.5, 0.8333, 0.4662], ["N", 0.5, 0.3333, 0.4662], ["N", 0.6667, 0.6667, 0.4662], ["N", 0.8333, 1.0, 0.4662], ["N", 0.6667, 0.1667, 0.4662], ["N", 0.8333, 0.5, 0.4662], ["N", 0.0, 0.8333, 0.4662], ["N", 1.0, 0.3333, 0.4662], ["Ga", 0.1667, 0.6667, 0.4251], ["Ga", 0.3333, 1.0, 0.4251], ["Ga", 0.1667, 0.1667, 0.4251], ["Ga", 0.3333, 0.5, 0.4251], ["Ga", 0.5, 0.8333, 0.4251], ["Ga", 0.5, 0.3333, 0.4251], ["Ga", 0.6667, 0.6667, 0.4251], ["Ga", 0.8333, 1.0, 0.4251], ["Ga", 0.6667, 0.1667, 0.4251], ["Ga", 0.8333, 0.5, 0.4251], ["Ga", 0.0, 0.8333, 0.4251], ["Ga", 1.0, 0.3333, 0.4251], ["N", 0.0, 0.5, 0.4117], ["N", 0.1667, 0.8333, 0.4117], ["N", 0.0, 0.0, 0.4117], ["N", 0.1667, 0.3333, 0.4117], ["N", 0.3333, 0.6667, 0.4117], ["N", 0.3333, 0.1667, 0.4117], ["N", 0.5, 0.5, 0.4117], ["N", 0.6667, 0.8333, 0.4117], ["N", 0.5, 0.0, 0.4117], ["N", 0.6667, 0.3333, 0.4117], ["N", 0.8333, 0.6667, 0.4117], ["N", 0.8333, 0.1667, 0.4117], ["Ga", 0.0, 0.5, 0.3706], ["Ga", 0.1667, 0.8333, 0.3706], ["Ga", 0.0, 0.0, 0.3706], ["Ga", 0.1667, 0.3333, 0.3706], ["Ga", 0.3333, 0.6667, 0.3706], ["Ga", 0.3333, 0.1667, 0.3706], ["Ga", 0.5, 0.5, 0.3706], ["Ga", 0.6667, 0.8333, 0.3706], ["Ga", 0.5, 0.0, 0.3706], ["Ga", 0.6667, 0.3333, 0.3706], ["Ga", 0.8333, 0.6667, 0.3706], ["Ga", 0.8333, 0.1667, 0.3706], ["N", 0.1667, 0.6667, 0.3572], ["N", 0.3333, 1.0, 0.3572], ["N", 0.1667, 0.1667, 0.3572], ["N", 0.3333, 0.5, 0.3572], ["N", 0.5, 0.8333, 0.3572], ["N", 0.5, 0.3333, 0.3572], ["N", 0.6667, 0.6667, 0.3572], ["N", 0.8333, 1.0, 0.3572], ["N", 0.6667, 0.1667, 0.3572], ["N", 0.8333, 0.5, 0.3572], ["N", 0.0, 0.8333, 0.3572], ["N", 1.0, 0.3333, 0.3572], ["H", 0.3333, 1.0, 0.3358], ["H", 0.1667, 0.1667, 0.3358], ["H", 0.3333, 0.5, 0.3358], ["H", 0.5, 0.8333, 0.3358], ["H", 0.6667, 0.6667, 0.3358], ["H", 0.6667, 0.1667, 0.3358], ["H", 0.8333, 0.5, 0.3358], ["H", 0.0, 0.8333, 0.3358], ["H", 1.0, 0.3333, 0.3358], ["Ga", 0.9986, 0.5025, 0.0021], ["Ga", 0.1764, 0.8364, 0.9997], ["Ga", 0.0024, 0.0047, 0.0013], ["Ga", 0.1638, 0.3353, 0.0025], ["Ga", 0.3291, 0.6642, 0.9988], ["Ga", 0.3315, 0.1675, 0.9999], ["Ga", 0.4942, 0.4975, 0.9988], ["Ga", 0.6649, 0.8356, 0.9994], ["Ga", 0.5018, 0.0015, 0.0007], ["Ga", 0.6717, 0.3348, 0.9982], ["Ga", 0.8381, 0.6781, 0.9957], ["Ga", 0.8356, 0.1698, 0.0039], ["N", 0.1669, 0.667, 0.014], ["N", 0.3382, 0.0048, 0.0141], ["N", 0.1667, 0.17, 0.0144], ["N", 0.332, 0.5002, 0.0147], ["N", 0.4973, 0.8316, 0.0126], ["N", 0.5037, 0.334, 0.0116], ["N", 0.666, 0.6673, 0.0109], ["N", 0.8334, 0.9988, 0.0145], ["N", 0.6683, 0.1716, 0.0144], ["N", 0.8287, 0.5067, 0.0122], ["N", 0.0063, 0.8371, 0.012], ["N", 0.0005, 0.3376, 0.0155], ["Ga", 0.1676, 0.6671, 0.0544], ["Ga", 0.3341, 0.0007, 0.0544], ["Ga", 0.167, 0.1672, 0.0549], ["Ga", 0.3336, 0.5006, 0.0547], ["Ga", 0.4994, 0.8327, 0.0539], ["Ga", 0.5011, 0.3336, 0.0534], ["Ga", 0.6671, 0.6667, 0.053], ["Ga", 0.8332, 0.9991, 0.0549], ["Ga", 0.6661, 0.1679, 0.0548], ["Ga", 0.8314, 0.5012, 0.0536], ["Ga", 0.0008, 0.8329, 0.0536], ["Ga", 0.0008, 0.3345, 0.0556], ["N", 0.0, 0.5, 0.0679], ["N", 0.1667, 0.8333, 0.0679], ["N", 0.0, 0.0, 0.0679], ["N", 0.1667, 0.3333, 0.0679], ["N", 0.3333, 0.6667, 0.0679], ["N", 0.3333, 0.1667, 0.0679], ["N", 0.5, 0.5, 0.0679], ["N", 0.6667, 0.8333, 0.0679], ["N", 0.5, 0.0, 0.0679], ["N", 0.6667, 0.3333, 0.0679], ["N", 0.8333, 0.6667, 0.0679], ["N", 0.8333, 0.1667, 0.0679], ["Ga", 0.0, 0.5, 0.109], ["Ga", 0.1667, 0.8333, 0.109], ["Ga", 0.0, 0.0, 0.109], ["Ga", 0.1667, 0.3333, 0.109], ["Ga", 0.3333, 0.6667, 0.109], ["Ga", 0.3333, 0.1667, 0.109], ["Ga", 0.5, 0.5, 0.109], ["Ga", 0.6667, 0.8333, 0.109], ["Ga", 0.5, 0.0, 0.109], ["Ga", 0.6667, 0.3333, 0.109], ["Ga", 0.8333, 0.6667, 0.109], ["Ga", 0.8333, 0.1667, 0.109], ["N", 0.1667, 0.6667, 0.1224], ["N", 0.3333, 1.0, 0.1224], ["N", 0.1667, 0.1667, 0.1224], ["N", 0.3333, 0.5, 0.1224], ["N", 0.5, 0.8333, 0.1224], ["N", 0.5, 0.3333, 0.1224], ["N", 0.6667, 0.6667, 0.1224], ["N", 0.8333, 1.0, 0.1224], ["N", 0.6667, 0.1667, 0.1224], ["N", 0.8333, 0.5, 0.1224], ["N", 0.0, 0.8333, 0.1224], ["N", 1.0, 0.3333, 0.1224], ["Ga", 0.1667, 0.6667, 0.1634], ["Ga", 0.3333, 1.0, 0.1634], ["Ga", 0.1667, 0.1667, 0.1634], ["Ga", 0.3333, 0.5, 0.1634], ["Ga", 0.5, 0.8333, 0.1634], ["Ga", 0.5, 0.3333, 0.1634], ["Ga", 0.6667, 0.6667, 0.1634], ["Ga", 0.8333, 1.0, 0.1634], ["Ga", 0.6667, 0.1667, 0.1634], ["Ga", 0.8333, 0.5, 0.1634], ["Ga", 0.0, 0.8333, 0.1634], ["Ga", 1.0, 0.3333, 0.1634], ["N", 0.0, 0.5, 0.1769], ["N", 0.1667, 0.8333, 0.1769], ["N", 0.0, 0.0, 0.1769], ["N", 0.1667, 0.3333, 0.1769], ["N", 0.3333, 0.6667, 0.1769], ["N", 0.3333, 0.1667, 0.1769], ["N", 0.5, 0.5, 0.1769], ["N", 0.6667, 0.8333, 0.1769], ["N", 0.5, 0.0, 0.1769], ["N", 0.6667, 0.3333, 0.1769], ["N", 0.8333, 0.6667, 0.1769], ["N", 0.8333, 0.1667, 0.1769], ["Ga", 0.0, 0.5, 0.2179], ["Ga", 0.1667, 0.8333, 0.2179], ["Ga", 0.0, 0.0, 0.2179], ["Ga", 0.1667, 0.3333, 0.2179], ["Ga", 0.3333, 0.6667, 0.2179], ["Ga", 0.3333, 0.1667, 0.2179], ["Ga", 0.5, 0.5, 0.2179], ["Ga", 0.6667, 0.8333, 0.2179], ["Ga", 0.5, 0.0, 0.2179], ["Ga", 0.6667, 0.3333, 0.2179], ["Ga", 0.8333, 0.6667, 0.2179], ["Ga", 0.8333, 0.1667, 0.2179], ["N", 0.1667, 0.6667, 0.2313], ["N", 0.3333, 1.0, 0.2313], ["N", 0.1667, 0.1667, 0.2313], ["N", 0.3333, 0.5, 0.2313], ["N", 0.5, 0.8333, 0.2313], ["N", 0.5, 0.3333, 0.2313], ["N", 0.6667, 0.6667, 0.2313], ["N", 0.8333, 1.0, 0.2313], ["N", 0.6667, 0.1667, 0.2313], ["N", 0.8333, 0.5, 0.2313], ["N", 0.0, 0.8333, 0.2313], ["N", 1.0, 0.3333, 0.2313], ["H", 0.3333, 1.0, 0.2527], ["H", 0.1667, 0.1667, 0.2527], ["H", 0.3333, 0.5, 0.2527], ["H", 0.5, 0.8333, 0.2527], ["H", 0.6667, 0.6667, 0.2527], ["H", 0.6667, 0.1667, 0.2527], ["H", 0.8333, 0.5, 0.2527], ["H", 0.0, 0.8333, 0.2527], ["H", 1.0, 0.3333, 0.2527], ["O", 0.0585, 0.5378, 0.8773], ["Al", 0.1183, 0.7192, 0.7611], ["O", 0.2089, 0.0969, 0.6348], ["Al", 0.5045, 0.107, 0.8355], ["O", 0.2949, 0.4593, 0.9169], ["O", 0.3555, 0.4401, 0.7286], ["O", 0.6466, 0.1331, 0.7191], ["Al", 0.2697, 0.8578, 0.8206], ["Al", 0.9633, 0.1563, 0.7395], ["Al", 0.9244, 0.7175, 0.9228], ["O", 0.5438, 0.7527, 0.8293], ["Si", 0.6655, 0.1107, 0.8818], ["O", 0.7604, 0.7368, 0.8523], ["Al", 0.538, 0.0045, 0.7432], ["O", 0.8383, 0.688, 0.7135], ["Si", 0.9821, 0.0312, 0.8313], ["Al", 0.4227, 0.5948, 0.8084], ["Si", 0.2465, 0.8797, 0.9322], ["Si", 0.7951, 0.387, 0.821], ["O", 0.6481, 0.9481, 0.7623], ["O", 0.6837, 0.5345, 0.7544], ["Al", 0.9953, 0.3878, 0.7782], ["O", 0.8395, 0.0236, 0.8189], ["O", 0.4495, 0.6737, 0.7752], ["Al", 0.9879, 0.2058, 0.942], ["Al", 0.214, 0.3328, 0.8455], ["Si", 0.2888, 0.7506, 0.7124], ["O", 0.4472, 0.9186, 0.8333], ["O", 0.8138, 0.2366, 0.872], ["O", 0.2209, 0.7574, 0.9115], ["Si", 0.5929, 0.6483, 0.6486], ["O", 0.7448, 0.0703, 0.6221], ["O", 0.8904, 0.2066, 0.7671], ["O", 0.6527, 0.2392, 0.8206], ["Al", 0.0332, 0.9325, 0.7765], ["O", 0.317, 0.3131, 0.8724], ["O", 0.0053, 0.029, 0.9617], ["O", 0.4397, 0.2799, 0.7838], ["O", 0.1509, 0.3398, 0.9625], ["O", 0.5374, 0.1284, 0.8709], ["O", 0.736, 0.6869, 0.6642], ["Si", 0.628, 0.9542, 0.6415], ["Si", 0.6788, 0.6105, 0.7249], ["Al", 0.7091, 0.0362, 0.9459], ["O", 0.8634, 0.5363, 0.9206], ["O", 0.6403, 0.9583, 0.87], ["Si", 0.8741, 0.8227, 0.8758], ["Al", 0.2651, 0.5093, 0.6502], ["O", 0.6908, 0.314, 0.9536], ["Al", 0.9397, 0.4421, 0.6605], ["O", 0.8337, 0.499, 0.8457], ["O", 0.3887, 0.7229, 0.872], ["O", 0.0005, 0.9176, 0.8126], ["O", 0.5565, 0.0302, 0.9635], ["O", 0.1047, 0.44, 0.6689], ["Al", 0.8532, 0.576, 0.7673], ["O", 0.619, 0.7999, 0.6335], ["O", 0.8276, 0.8067, 0.9092], ["O", 0.229, 0.3551, 0.6285], ["O", 0.895, 0.5614, 0.6722], ["O", 0.8572, 0.7394, 0.9575], ["Si", 0.1998, 0.2217, 0.6509], ["Si", 0.7404, 0.123, 0.6955], ["Al", 0.5366, 0.1371, 0.9385], ["O", 0.09, 0.3064, 0.7203], ["Si", 0.6008, 0.7778, 0.7628], ["O", 0.6313, 0.7233, 0.7334], ["O", 0.2809, 0.4817, 0.8263], ["O", 0.1784, 0.8353, 0.6269], ["O", 0.4408, 0.5773, 0.6677], ["O", 0.7545, 0.4667, 0.7953], ["O", 0.4419, 0.8497, 0.7251], ["O", 0.9754, 0.7546, 0.7676], ["O", 0.3094, 0.1488, 0.9625], ["O", 0.1054, 0.3258, 0.8774], ["Al", 0.2257, 0.693, 0.8795], ["O", 0.7278, 0.8071, 0.7854], ["O", 0.3738, 0.0321, 0.9231], ["Al", 0.419, 0.4411, 0.6956], ["O", 0.8486, 0.1772, 0.966], ["O", 0.012, 0.8374, 0.673], ["O", 0.5552, 0.5355, 0.6244], ["O", 0.5664, 0.5571, 0.808], ["O", 0.165, 0.7566, 0.8492], ["Al", 0.0111, 0.2645, 0.6856], ["O", 0.2432, 0.839, 0.9647], ["Si", 0.2216, 0.453, 0.7358], ["O", 0.8682, 0.1029, 0.7078], ["Si", 0.3071, 0.4781, 0.9508], ["O", 0.1115, 0.1841, 0.8269], ["O", 0.9328, 0.3843, 0.8114], ["O", 0.2085, 0.0375, 0.7689], ["Si", 0.3629, 0.1114, 0.7816], ["O", 0.288, 0.7659, 0.6785], ["O", 0.6505, 0.1053, 0.9163], ["Al", 0.0796, 0.9139, 0.6415], ["O", 0.5881, 0.4921, 0.7027], ["O", 0.9697, 0.4997, 0.9652], ["O", 0.4378, 0.4648, 0.9621], ["O", 0.8486, 0.2724, 0.6787], ["O", 0.6524, 0.994, 0.6739], ["O", 0.8526, 0.047, 0.925], ["Al", 0.6913, 0.7348, 0.8202], ["O", 0.9384, 0.3381, 0.9233], ["Al", 0.1621, 0.0719, 0.9418], ["Si", 0.8748, 0.692, 0.68], ["Si", 0.5086, 0.8376, 0.853], ["O", 0.9491, 0.0181, 0.7602], ["O", 0.5064, 0.183, 0.6136], ["O", 0.9661, 0.9815, 0.8644], ["Si", 0.8621, 0.4186, 0.9408], ["O", 0.177, 0.7788, 0.728], ["O", 0.3458, 0.0516, 0.8154], ["O", 0.291, 0.6462, 0.6275], ["O", 0.0455, 0.1632, 0.6629], ["O", 0.102, 0.8955, 0.9285], ["Al", 0.3016, 0.8001, 0.6438], ["O", 0.4632, 0.0664, 0.7661], ["O", 0.3151, 0.6192, 0.9616], ["O", 0.1382, 0.1884, 0.9192], ["O", 0.2195, 0.7678, 0.7903], ["O", 0.4731, 0.928, 0.6314], ["O", 0.9808, 0.5287, 0.7609], ["Al", 0.986, 0.6281, 0.8596], ["O", 0.2366, 0.5855, 0.719], ["O", 0.9282, 0.426, 0.6249], ["O", 0.1639, 0.4321, 0.7672], ["O", 0.9602, 0.7386, 0.8822], ["O", 0.9389, 0.8806, 0.6197], ["Al", 0.97, 0.36, 0.8861], ["Al", 0.8405, 0.8926, 0.9425], ["Al", 0.8142, 0.0238, 0.7829], ["O", 0.3128, 0.3004, 0.6749], ["Si", 0.2257, 0.3199, 0.8976], ["Al", 0.5843, 0.4394, 0.7865], ["O", 0.6912, 0.8748, 0.961]]}, "definitions": "The barrier for holes is the channel's valence edge less the insulator's, and that for electrons is the insulator's conduction edge less the channel's. By our own rule, the glass's valence edge passes over one filled level for every 20 anions, which in oxides usually puts it 0.2 to 0.7 eV under the highest, and with nitrogen can put it further. Its conduction edge passes over up to as many empty levels that are spread over fewer than ten atoms.", "run_times": ["r²SCAN and HSE06 on the channel's crystal (4 atoms): 11 s on 16 vCPUs (Intel Xeon).", "melt, quench and vibrations of the glass with PET-MAD, 6 runs (116 atoms): 2,317 to 2,415 s each on 4 vCPUs (AMD EPYC).", "r²SCAN relaxation of the glass in the DFT code, 6 runs (116 atoms): 118 to 211 s each on 16 vCPUs (AMD EPYC, Intel Xeon).", "levels of the glass in the DFT code, once with HSE06 and twice with dielectric-dependent PBE0, 6 runs (116 atoms): 167 to 314 s each on 16 vCPUs (AMD EPYC, Intel Xeon).", "melt and quench of the insulator on the channel with PET-MAD, 10 runs (304 atoms): 1,662 to 3,035 s each on 16 vCPUs (AMD EPYC).", "r²SCAN relaxation of the stack in the DFT code, 10 runs (394 atoms): 287 to 1,329 s each on 16 vCPUs (AMD EPYC, Intel Xeon)."]}